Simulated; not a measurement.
{"formula": "Ca3Ru", "space_group": "Pnma", "property": "relaxed structure and formation energy", "method": {"name": "r²SCAN", "program": "dft", "known_error": "On alloys and other crystals with few anions or none in our tests, it missed measured formation enthalpies by 0.05 eV per atom and volumes by 1.5% on average. Its competing phases and elements may have used any of our builds. Put on one zero, their energies agreed within 0.13 meV per atom in nine of ten, but about one magnetic run in fifty ended in another state."}, "notes": ["A learned potential took the relaxation's first steps, and DFT finished it. No distortion of lower symmetry was looked for, except any that an order of spins or orbitals brings, so the crystal may be unstable against one.", "The hull is built from a list of measured and predicted phases of these elements, in the same method. Most of those were relaxed by a learned potential and then loosely by DFT, which in a few left the potential's cell as it was.", "In our tests the cohesive energies of 22 transition metals missed by 0.4 eV per atom on average, and a compound carries its elements' errors in proportion.", "The states at the Fermi level are averaged over about 0.1 eV.", "A label such as Ca1 counts that element's sites, in the structure's order.", "The formation energy is relative to fcc Ca and hcp Ru.", "Our list of phases has no other structure of this formula, so none was compared."], "values": {"formation_energy_eV_per_atom": 0.112, "energy_above_hull_meV_per_atom": 112, "cohesive_energy_eV_per_atom": 3.02, "band_gap_eV": 0.0, "states_at_fermi_level_per_eV_per_atom": 0.58, "unenhanced_sommerfeld_coefficient_mJ_per_K2_per_mol_of_atoms": 1.37, "density_g_per_cm3": 3.2, "volume_Å3_per_atom": 28.68, "magnetic_order": "none", "dimensions_of_bonding": 3, "is_polar": false, "nearest_neighbours_Å": {"Ca–Ru": 2.85}, "neighbours": {"Ca1": "2 Ru at 2.85 and 2.95 Å (140° apart) and 10 Ca at 3.59 to 3.82 Å", "Ca2": "3 Ru (1 at 2.95, 1 at 3.00 and 1 at 3.22 Å) and 9 Ca at 3.41 to 3.82 Å", "Ru": "8 Ca at 2.85 to 3.22 Å"}, "lowest_mixture_of_other_formulas": [{"formula": "Ca", "share_of_atoms": 0.75}, {"formula": "Ru", "share_of_atoms": 0.25}], "energy_above_that_mixture_meV_per_atom": 112}, "structure": {"cell": {"a": 7.899, "b": 9.311, "c": 6.239}, "sites": [["Ca", "4c", 0.0393, 0.25, 0.1291], ["Ca", "8d", 0.1662, 0.0671, 0.649], ["Ru", "4c", 0.3709, 0.25, 0.9492]], "relaxed_in": "r²SCAN", "before_relaxation": {"source": "a calculated one from the Alexandria database", "space_group": "Pnma", "cell": {"a": 7.996, "b": 9.276, "c": 6.193}, "sites": [["Ca", "4c", 0.0368, 0.25, 0.1222], ["Ca", "8d", 0.1673, 0.0652, 0.6438], ["Ru", "4c", 0.3718, 0.25, 0.9442]]}}, "notes_on_the_results": {"notes": ["No lower state came from starting with parallel or opposed spins."]}, "run_times": {"relaxation_and_ground_state": ["The learned potential PET-MAD, first guess at the structure, which DFT may not use (16 atoms): 15 s on 4 vCPUs (Intel Xeon).", "r²SCAN single point, 3 runs (16 atoms): from 15 s (72 k-points, light settings) to 47 s (24 k-points, spin-polarised) on 4 vCPUs (Intel Xeon), summing to 81 s.", "r²SCAN single point, 8 runs: from 11 s (16 atoms, 200 k-points) to 1.9 min (32 atoms, 48 k-points, spin-polarised, light settings) on 16 vCPUs (Intel Xeon), summing to 5.2 min.", "r²SCAN relaxation (16 atoms, 80 k-points, 5 steps): 18 s on 16 vCPUs (Intel Xeon).", "r²SCAN single point with band energies (16 atoms, 120 k-points, bands at 116 k-points): 17 s on 16 vCPUs (Intel Xeon).", "Together these used 99 vCPU-minutes."]}}